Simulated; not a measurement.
{"formula": "C6H9IS3", "space_group": "P-1", "property": "relaxed structure and formation energy", "method": {"name": "r²SCAN+rVV10", "program": "dft", "known_error": "On molecular and organic crystals with hydrogen in our tests, none with a Hubbard U, it put 14 formation energies 0.1 eV per atom below their measured enthalpies, and made volumes 5% too small, on average. Its competing phases and elements may have used any of our builds. Put on one zero, their energies agreed within 0.13 meV per atom in nine of ten, but about one magnetic run in fifty ended in another state."}, "notes": ["The values with spin–orbit coupling rest on a further run, with no atom moved. All the others leave it out.", "The hull is built from a list of measured and predicted phases of these elements, in the same method. Most of those were relaxed by a learned potential and then loosely by DFT, which in a few left the potential's cell as it was.", "The formation energy leaves out zero-point energy, which matters with so much hydrogen.", "The cohesive energy is relative to free atoms, and not to free molecules.", "An organic compound can lie far above the hull and still keep, since its bonds change only over high barriers.", "The groups are judged by their atoms' distances, and leave out bonds to metals.", "A label such as C1 counts that element's sites, in the structure's order.", "The formation energy is relative to graphite, H₂ molecules, orthorhombic S₈ and solid I₂.", "Our list of phases has no other structure of this formula, so none was compared.", "In a crystal of molecules, the gap in r²SCAN+rVV10 was typically 35 to 45% narrower than by G₀W₀ in our tests.", "With spin–orbit coupling a gap in r²SCAN+rVV10 is usually too narrow, so it needn't be nearer the real one than the gap without."], "structure": {"cell": {"a": 6.442, "b": 7.69, "c": 11.13, "alpha": 73.76, "beta": 81.29, "gamma": 75.67}, "sites": [["C", "2i", 0.1262, 0.4631, 0.1479], ["C", "2i", 0.1967, 0.4055, 0.696], ["C", "2i", 0.2546, 0.8912, 0.4453], ["C", "2i", 0.2715, 0.9017, 0.1306], ["C", "2i", 0.3735, 0.3146, 0.7625], ["C", "2i", 0.3763, 0.3115, 0.638], ["H", "2i", 0.0244, 0.3823, 0.1276], ["H", "2i", 0.1068, 0.6022, 0.0854], ["H", "2i", 0.1624, 0.8098, 0.4176], ["H", "2i", 0.1758, 0.9339, 0.5293], ["H", "2i", 0.1665, 0.8321, 0.2043], ["H", "2i", 0.1978, 0.9489, 0.042], ["H", "2i", 0.2951, 0.3914, 0.1432], ["H", "2i", 0.2803, 1.011, 0.3694], ["H", "2i", 0.3095, 0.0175, 0.1547], ["S", "2i", 0.0595, 0.4757, 0.3095], ["S", "2i", 0.481, 0.2592, 0.8996], ["S", "2i", 0.4889, 0.2498, 0.5058], ["I", "2i", 0.2906, 0.8433, 0.7941]], "relaxed_in": "r²SCAN+rVV10", "before_relaxation": {"source": "a measured one from the Crystallography Open Database", "space_group": "P-1", "cell": {"a": 6.512, "b": 7.752, "c": 11.229, "alpha": 74.6, "beta": 83.28, "gamma": 74.96}, "sites": [["C", "2i", 0.1194, 0.4511, 0.1575], ["C", "2i", 0.2008, 0.4052, 0.6968], ["C", "2i", 0.2563, 0.8895, 0.4394], ["C", "2i", 0.2719, 0.8992, 0.1223], ["C", "2i", 0.3768, 0.3174, 0.7623], ["C", "2i", 0.3784, 0.3117, 0.6411], ["H", "2i", 0.0295, 0.3796, 0.1381], ["H", "2i", 0.0934, 0.5736, 0.1004], ["H", "2i", 0.1768, 0.815, 0.4139], ["H", "2i", 0.1765, 0.9389, 0.5075], ["H", "2i", 0.1818, 0.8376, 0.1869], ["H", "2i", 0.1972, 0.9481, 0.0451], ["H", "2i", 0.2695, 0.3877, 0.1489], ["H", "2i", 0.2762, 0.9915, 0.3693], ["H", "2i", 0.3034, 0.0006, 0.148], ["S", "2i", 0.0566, 0.474, 0.3138], ["S", "2i", 0.4827, 0.2639, 0.9016], ["S", "2i", 0.4889, 0.2513, 0.5103], ["I", "2i", 0.2916, 0.8503, 0.7859]]}}, "values": {"formation_energy_eV_per_atom": 0.04, "energy_above_hull_meV_per_atom": 192, "cohesive_energy_eV_per_atom": 4.06, "band_gap_eV": 2.99, "gap_is_direct": false, "least_direct_gap_eV": 3.03, "density_g_per_cm3": 1.98, "volume_Å3_per_atom": 13.44, "magnetic_order": "none", "formation_energy_with_spin_orbit_eV_per_atom": 0.041, "band_gap_with_spin_orbit_eV": 2.77, "least_direct_gap_with_spin_orbit_eV": 2.81, "covalent_groups_of_non_metals_per_formula_unit": {"C6H9S3": 1}, "dimensions_of_bonding": 0, "is_polar": false, "nearest_neighbours_Å": {"C–H": 1.09, "C–C": 1.38, "C–S": 1.67, "H–I": 2.87}, "neighbours": {"C1, C3 and C4": "3 H at 1.09 Å and 1 S at 1.80 to 1.81 Å", "C2, C5 and C6": "2 C at 1.38 to 1.39 Å (60 to 61° apart) and 1 S at 1.67 to 1.68 Å", "H1, H2, H3, H4, H5, H6, H7, H8 and H9": "1 C at 1.09 Å", "S1, S2 and S3": "2 C at 1.67 to 1.81 Å (101° apart)", "I": "2 H at 2.87 and 2.89 Å (108° apart)"}, "lowest_mixture_of_other_formulas": [{"formula": "CH4", "space_group": "I-43m", "share_of_atoms": 0.592, "formation_energy_eV_per_atom": -0.258, "structure_is_from": "the Materials Project"}, {"formula": "C", "share_of_atoms": 0.197}, {"formula": "S", "share_of_atoms": 0.158}, {"formula": "I2", "share_of_atoms": 0.053}], "energy_above_that_mixture_meV_per_atom": 192}, "measured": ["Measured at 200 K: a = 6.512 Å, b = 7.752 Å, c = 11.229 Å, α = 74.60°, β = 83.28° and γ = 74.96° (Werz et al., Organic Letters, 2005; COD 1506452). The relaxed volume is 3.1% smaller. In the measured cell, the relaxed fractional coordinates put every atom but H within 0.14 Å of its measured place, and every H within 0.27 Å. A measured place of H is often rough, above all where it was found with X-rays, which hardly see H and put it too near the atom that it is bonded to.", "Measured: volume 13.87 Å³/atom (200 K, diffraction)."], "notes_on_the_results": {"notes": ["DFT reaches this structure both by itself and after a learned potential has taken the relaxation's first steps. No distortion of lower symmetry was looked for, except any that an order of spins or orbitals brings, so the crystal may be unstable against one.", "The strongest bonds, judged by their lengths, form separate C₆H₉S₃ groups and single I atoms, and the shortest contact between those is H–H at 2.35 Å. That joins two of one kind of part, and not parts of different kinds. Between atoms other than H it is C–C at 3.50 Å.", "The relaxed crystal is itself among the listed phases, and the Materials Project or the COD lists a sample in its space group.", "No moments survive from a start with parallel spins.", "The band gap is indirect, from the zone-boundary point k = (0.5, 0, 0) to the zone-boundary point k = (0.5, 0.5, 0). The least direct gap lies at the zone-boundary point k = (0.5, 0, 0.5). Here k is in the reciprocal axes of the conventional cell."]}, "run_times": {"relaxation_and_ground_state": ["The learned potential PET-MAD, first guess at the structure, which DFT may not use (38 atoms): 39 s on 4 vCPUs (AMD EPYC).", "r²SCAN+rVV10 single point, 3 runs (38 atoms, 18 k-points): from 6 s to 9 s (spin-polarised) on 16 vCPUs (AMD EPYC), summing to 23 s.", "r²SCAN+rVV10 relaxation, 4 runs (38 atoms): from 12 s (90 k-points, 2 steps) to 22 s (18 k-points, 11 steps) on 16 vCPUs (AMD EPYC), summing to 61 s.", "r²SCAN+rVV10 single point with band energies, 2 runs (38 atoms, 18 k-points): 10 s (bands at 52 k-points) and 19 s (bands at 111 k-points) on 16 vCPUs (AMD EPYC).", "r²SCAN+rVV10+SOC single point with band energies, 2 runs (38 atoms, 18 k-points): 13 s (bands at 13 k-points) and 16 s (with a search for the band edges over many further k-points) on 16 vCPUs (AMD EPYC).", "Together these used 40 vCPU-minutes."]}}